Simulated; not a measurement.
{"formula": "Zr2RhGe2", "space_group": "P4/mbm", "property": "orbital make-up of the electronic states", "method": {"name": "r²SCAN, with Löwdin's projections of the states", "program": "our DFT code", "known_error": "In our tests on 61 crystals, our DFT code and VASP agreed within 0.05 eV on a centre and 1 point on a share nine times in ten, but another choice of orbitals often changes a share by 10 to 60% of itself, and typically moves a centre by 0.1 eV, or by 0.3 for an early metal's d and 0.7 for a metal's p."}, "notes": ["Our DFT code projects the states on free atoms' orbitals, made orthogonal by Löwdin's method, and our own script averages over energy, so counts and shares are approximate.", "A shell's centre is the mean energy of the middle 80% of its filled states, over all its element's atoms, and its marks are the means around their 10% and 90% points. Its count includes its share of the bonds, so a formally empty shell has one too.", "Energies are from the Fermi level, and states are counted down to −12 eV, or −17 for Zr 4d, Ge 4s and Ge 4p. A shell may have gaps between its marks, so its centre is a mean and needn't be a level. Weight in a distant band can pull a mark far out, and the centre too.", "Densities of states are of both spins, and are converged to about 5%, except beside narrow peaks and in dips. Those at the Fermi level are averaged over about 0.1 eV, so beside a steep edge they take in its tail.", "The rest of the states lies in shells that aren't named, such as most elements' outer s, or in no orbital, as between the atoms. Most metals' empty p shells aren't projected on, so their neighbours' counts and shares take in part of that weight."], "values": {"filled_shells": {"Zr 4d": {"electrons_per_atom": 3.1, "centre_eV": -2.44, "lower_mark_eV": -6.5, "upper_mark_eV": -0.5}, "Rh 4d": {"electrons_per_atom": 8.3, "centre_eV": -2.93, "lower_mark_eV": -4.8, "upper_mark_eV": -1.4}, "Ge 4s": {"electrons_per_atom": 1.3, "centre_eV": -9.68, "lower_mark_eV": -11.4, "upper_mark_eV": -5.9}, "Ge 4p": {"electrons_per_atom": 2.9, "centre_eV": -3.8, "lower_mark_eV": -6.7, "upper_mark_eV": -1.7}}, "states_at_the_fermi_level_per_eV_per_atom": 0.5, "mean_states_per_eV_per_atom_in_ranges_from_the_fermi_level": {"−1.5 to 0 eV": 0.47, "−0.3 to 0 eV": 0.5, "0 to 0.3 eV": 0.37, "0 to 1.5 eV": 0.58}, "shares_at_the_fermi_level_percent": {"Zr 4d": 60, "Rh 4d": 26, "Ge 4p": 8, "Ge 4s": 1, "the rest": 5}, "states_at_the_fermi_level_per_eV_per_atom_of_its_element": {"Zr 4d": 0.75, "Rh 4d": 0.64, "Ge 4s": 0.019, "Ge 4p": 0.1}}, "structure": {"cell": {"a": 6.453, "c": 4.21}, "sites": [["Zr", "4g", 0.1684, 0.6684, 0], ["Rh", "2b", 0, 0, 0.5], ["Ge", "4h", 0.3612, 0.8612, 0.5]], "relaxed_in": "r²SCAN", "starting_structure": "a calculated one from the Alexandria database"}, "ground_state": {"method": "r²SCAN", "program": "our DFT code", "energy_above_hull_meV_per_atom": 47, "magnetic_order": "none"}, "notes_on_the_results": {"notes": ["Within 1.5 eV of the Fermi level the density of states, per eV and atom and averaged over about 0.1 eV, is highest (0.95) at the upper end of that range. Within 1.5 eV of the Fermi level it is lowest (0.35) at −0.40 eV."]}, "run_times": {"this_property": ["Our DFT code, r²SCAN single point with density of states (10 atoms, 324 k-points, 1,600-point k-mesh for the density of states): 19 s on 16 vCPUs (AMD EPYC)."]}}